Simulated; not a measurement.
{"formula": "La5Co2Ag", "space_group": "I4/mcm", "property": "magnetic moments under pressure", "method": {"name": "r²SCAN, from cells of slightly less and more volume with the shape and atoms relaxed, at 0 K", "program": "dft", "known_error": "In our tests of r²SCAN on three strongly magnetic metals, the net moment's fall with pressure was within 12% of the measured one in two of them, but three times too small in YFe₂, and in 29 crystals whose d ln m/d ln V was 1 or more, another meta-GGA found no magnetic order in half, and typically differed by a factor of two in the rest."}, "notes": ["The remaining notes are on the crystal's structure and ground state.", "r²SCAN puts the magnetic metals Cr, Fe and Co too low in energy beside many of their compounds, so one that has been made can seem unstable, most of all where that element is among its competing phases.", "r²SCAN can give a metal moments that are too large, or that the real one lacks, and can choose the wrong order."], "caution": "The crystal's structure or ground state is in some doubt; see the notes after the results.", "values": {"log_moment_slope_with_log_volume": 2.23, "hydrostatic_bulk_modulus_GPa": 37.2}, "structure": {"cell": {"a": 7.998, "c": 13.747}, "sites": [["La", "4c", 0, 0, 0], ["La", "16l", 0.1578, 0.6578, 0.1321], ["Co", "8h", 0.3654, 0.8654, 0], ["Ag", "4a", 0, 0, 0.25]], "relaxed_in": "r²SCAN", "starting_structure": "a calculated one from the Alexandria database"}, "ground_state": {"method": "r²SCAN", "program": "dft", "energy_above_hull_meV_per_atom": 57, "magnetic_order": "antiferromagnetic"}, "notes_on_the_results": {"notes": ["With 2% less and more volume (steps of 0.02 in ln V), and the shape and atoms relaxed, in the same magnetic order, the pressure changes by +0.77 and −0.72 GPa, which is a bulk modulus of 37.2 GPa. Each 1% of volume changes a by 0.26% and c by 0.49%.", "The integral of the spin density's size, which is 0.66 μB per atom, changes by −4.59% when squeezed and by +4.31% when stretched, so d ln m/d ln V is 2.23.", "The remaining notes are on the crystal's structure and ground state.", "In its magnetic order, a distortion strains the crystal by up to 0.7% and shifts atoms by up to 0.03 Å, which is averaged out in the structure that is given."]}, "run_times": {"this_property": ["r²SCAN relaxation in a fixed cell, 6 runs (32 atoms, 128 k-points, spin-polarised): from 4.7 min (1 step) to 9.5 min (4 steps) on 16 vCPUs (Intel Xeon), summing to 44 min."]}}